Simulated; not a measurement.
{"reaction": "Co(CO)2(NO)(NH3) → Co(CO)(NO)(NH3) + CO", "what": "Loss of CO from amminedicarbonyl(nitrosyl)cobalt as a neutral molecule, in the gas", "ligands": {"CO": "carbonyl", "NO": "nitrosyl", "NH3": "ammine"}, "about": "Each species is calculated as one uncharged molecule in vacuum, in its lowest form found, whatever its form in a real solid, liquid or vapour. Molecules are chosen to fill series, and some have never been made.", "series": ["Loss of CO from Co(CO)2(NO)Z (Z neutral) as a neutral molecule, in the gas"], "method": {"program": "The DFT code, in Gaussian basis sets, with all electrons and scalar relativity (X2C).", "structures": "Shapes, conformers and spins were searched with the learned potential OrbMol-v2. The lowest few of each spin were then relaxed in PBE0-D3(BJ), which also gave the harmonic vibrations. That used x2c-TZVPPall on C and H, and the energies' basis on other atoms.", "energies": "Single points on those structures, each with a search for lower electronic states, in x2c-TZVPPall (quadruple zeta from K on) with added diffuse functions, and with no counterpoise correction. Open shells are unrestricted, and so is a singlet where that lowers it. Each species has the spin that is lowest in ωB97M-V, which is the main method. ωB97M(2) is a double hybrid. Its second-order term can fail badly for a partly filled d shell, above all in the first row.", "thermal_terms": "An ideal gas at 1 bar, of rigid rotors with PBE0-D3(BJ)'s unscaled harmonic vibrations. The entropy of modes under about 100 cm⁻¹ is damped by Grimme's formula. Only one conformer counts, so entropies and free energies of floppy molecules are rough. All the methods share these terms, and the spin–orbit shift.", "charges_and_bond_orders": "Intrinsic charges and spin populations come from the DFT code's own form of intrinsic atomic orbitals, and bond orders are Wiberg–Mayer indices in similar orbitals.", "spin_orbit_coupling": "Only degenerate radicals' first-order lowering is counted, from their PBE0 orbitals, or for a free atom from the DFT code's built-in PBE atom."}, "check_against_measurements": "On 25 measured binding enthalpies of neutral ligands (mostly CO on transition metals, and amines and ethers on group 13), ωB97M-V is off by a mean of 13 kJ/mol (12%), and misses the marks that were set beforehand. Its changes between like molecules are 52% off, and 23 of the 27 clear ones have the right sign. The other methods' mean errors are PBE0-D3(BJ) 14% (a miss), r²SCAN-D4 17% (a miss), ωB97M(2) 27% (a miss), CCSD(T) 9.9% on 18. CCSD(T)'s leaves out 2 cases with a free Cu atom or opposed spins, withheld by a rule made after this check showed that such values can be far off.", "check_of_the_search": "Of 139 random reactions that were searched again, with 2.5 times the effort and other random starts, 0 of 263 species and 2 of 32 saddles came out over 4 kJ/mol lower. The largest fall in a barrier was 41 kJ/mol (13%). The reaction enthalpies moved by a mean of 0.1 kJ/mol (0.04%). That leaves out 1 whose repeat hadn't ended.", "doubts": ["Some of these results are doubtful; see the notes after them."], "products_less_reactants": {"enthalpy_at_298_K_kJ_per_mol": {"ωB97M-V": 98.8, "PBE0-D3(BJ)": 125.2, "r²SCAN-D4": 168.1, "ωB97M(2)": 182.7}, "agreement": "The 4 values agree on its sign. They span 84 kJ/mol, or 85% of ωB97M-V's.", "no_value": {"CCSD(T)": "A species has opposed spins, which this run wasn't set up to hold."}, "its_parts_kJ_per_mol": {"ωB97M-V electronic energy": 105.8, "spin–orbit shift": 0.0, "PBE0-D3(BJ) zero-point energy": -10.2, "heating to 298 K": 3.2}, "PBE0-D3(BJ)_entropy_at_298_K_J_per_mol_K": 157, "ωB97M-V_Gibbs_energy_at_1_bar_kJ_per_mol": {"298 K": 52, "500 K": 20, "700 K": -12}, "D3(BJ)_dispersion's_part_of_PBE0's_value_kJ_per_mol": 7.5}, "the_broken_bond_in_PBE0-D3(BJ)": {"ligand": "CO", "distances_Å": {"Co–C": 1.796}, "bond_order": 0.77, "relaxed_force_constant_N_per_m": 237, "ligand's_intrinsic_charge_e": -0.23, "ligand's_Bader_charge_e": -0.22, "electronic_energy_to_part_the_unrelaxed_fragments_kJ_per_mol": 172, "their_relaxation_afterwards_kJ_per_mol": {"the rest": -38, "the ligand": -2}}, "ceilings_on_the_rate": {"method": "A rough ceiling, as no path was searched: the equilibrium constant, times the rate at which the two products would rejoin if every collision of hard spheres 5 Å across did so, and at most kT/h. A barrier to rejoining, a change of spin or the need to line up makes the real rate lower, perhaps by powers of ten. It's the forward rate alone, in the high-pressure limit, so a small molecule at a reactor's pressure can be far slower, and a surface far faster. The rates aren't checked against measurements, and an error of 10 kJ/mol changes one 8-fold at 300 °C. The methods share their entropies, whose error can be tenfold too, and isn't in the spread.", "200 °C": {"log10_of_the_rate_per_s": {"ωB97M-V": 7.3, "PBE0-D3(BJ)": 4.3, "r²SCAN-D4": -0.4, "ωB97M(2)": -2.0}, "spread_across_methods_in_powers_of_ten": 9.3, "in_ωB97M-V": {"set_by": "the products' parting", "ΔH_kJ_per_mol": 98, "log10_of_the_prefactor_of_exp(−ΔH/RT)_per_s": 18.0}}, "300 °C": {"log10_of_the_rate_per_s": {"ωB97M-V": 9.1, "PBE0-D3(BJ)": 6.7, "r²SCAN-D4": 2.8, "ωB97M(2)": 1.5}, "spread_across_methods_in_powers_of_ten": 7.6, "in_ωB97M-V": {"set_by": "the products' parting", "ΔH_kJ_per_mol": 97, "log10_of_the_prefactor_of_exp(−ΔH/RT)_per_s": 18.0}}, "400 °C": {"log10_of_the_rate_per_s": {"ωB97M-V": 10.4, "PBE0-D3(BJ)": 8.4, "r²SCAN-D4": 5.1, "ωB97M(2)": 3.9}, "spread_across_methods_in_powers_of_ten": 6.5, "in_ωB97M-V": {"set_by": "the products' parting", "ΔH_kJ_per_mol": 96, "log10_of_the_prefactor_of_exp(−ΔH/RT)_per_s": 17.9}}}, "species": [{"species": "Co(CO)2(NO)(NH3)", "name": "amminedicarbonyl(nitrosyl)cobalt", "formula": "C2H3CoN2O3", "spin": "singlet", "⟨S²⟩_in_ωB97M-V": 0.968, "starts_relaxed": {"by the learned potential": 16, "by DFT, until clearly higher": 1}, "in_PBE0-D3(BJ)": {"bonds_to_the_centre": [{"ligand": "CO", "count": 2, "distances_Å": {"Co–C": 1.796}, "bond_order": 0.77, "relaxed_force_constant_N_per_m": 237, "ligand's_intrinsic_charge_e": -0.23}, {"ligand": "NO", "count": 1, "distances_Å": {"Co–N": 1.685}, "bond_order": 0.92, "relaxed_force_constant_N_per_m": 292, "ligand's_intrinsic_charge_e": -0.41}, {"ligand": "NH3", "count": 1, "distances_Å": {"Co–N": 2.096}, "bond_order": 0.23, "relaxed_force_constant_N_per_m": 99, "ligand's_intrinsic_charge_e": 0.15}], "angles_degrees": {"C–Co–C": [102], "C–Co–N": [102, 118, 119], "N–Co–N": [111]}, "centre's_charge_e": {"intrinsic": 0.73, "Bader": 0.78}, "centre's_intrinsic_spin_population": 1.29, "dipole_moment_D": 5.36, "highest_filled_level_eV": -5.91, "orbital_gap_eV": 4.35, "zero_point_energy_kJ_per_mol": 163.9, "entropy_at_298_K_J_per_mol_K": 420, "strongest_harmonic_infrared_bands_[cm⁻¹,km/mol]": [[1198, 122], [1853, 1057], [2083, 1216], [2138, 553], [3630, 62]], "atoms_Å": "Co 0.000 0.000 0.000; C -1.373 -0.667 -0.947; O -2.279 -1.122 -1.467; C 0.960 -1.478 0.348; O 1.504 -2.438 0.632; N -0.340 1.055 1.269; O -0.623 1.720 2.186; N 1.148 0.941 -1.479; H 0.657 1.745 -1.849; H 2.022 1.274 -1.090; H 1.374 0.339 -2.260"}}, {"species": "Co(CO)(NO)(NH3)", "name": "ammine(carbonyl)(nitrosyl)cobalt", "formula": "CH3CoN2O2", "spin": "singlet", "⟨S²⟩_in_ωB97M-V": 1.243, "starts_relaxed": {"by the learned potential": 16, "by DFT, until clearly higher": 1}, "in_PBE0-D3(BJ)": {"bonds_to_the_centre": [{"ligand": "CO", "count": 1, "distances_Å": {"Co–C": 1.758}, "bond_order": 0.97, "relaxed_force_constant_N_per_m": 293, "ligand's_intrinsic_charge_e": -0.28}, {"ligand": "NO", "count": 1, "distances_Å": {"Co–N": 1.688}, "bond_order": 0.94, "relaxed_force_constant_N_per_m": 286, "ligand's_intrinsic_charge_e": -0.47}, {"ligand": "NH3", "count": 1, "distances_Å": {"Co–N": 2.058}, "bond_order": 0.25, "relaxed_force_constant_N_per_m": 110, "ligand's_intrinsic_charge_e": 0.13}], "angles_degrees": {"C–Co–N": [111, 121], "N–Co–N": [128]}, "centre's_charge_e": {"intrinsic": 0.62, "Bader": 0.73}, "centre's_intrinsic_spin_population": 1.53, "dipole_moment_D": 6.89, "highest_filled_level_eV": -5.45, "orbital_gap_eV": 4.0, "zero_point_energy_kJ_per_mol": 140.3, "entropy_at_298_K_J_per_mol_K": 379, "strongest_harmonic_infrared_bands_[cm⁻¹,km/mol]": [[1204, 145], [1657, 57], [1827, 780], [2086, 940], [3613, 84]], "atoms_Å": "Co 0.000 0.000 0.000; C -1.415 -0.246 -1.014; O -2.409 -0.333 -1.578; N -0.098 0.857 1.451; O -0.349 1.469 2.424; N 1.656 -0.901 -0.825; H 2.512 -0.726 -0.311; H 1.800 -0.595 -1.780; H 1.518 -1.905 -0.857"}}, {"species": "CO", "name": "carbon monoxide", "formula": "CO", "smiles": "[C-]#[O+]", "spin": "singlet"}], "notes_on_the_results": {"doubts": ["Without the double hybrid the functionals' values of the reaction energy still span 69 kJ/mol, and no CCSD(T) decides between them.", "In ωB97M-V, Co(CO)2(NO)(NH3) is a mixture of spins (⟨S²⟩ is 0.97, against 0.00 for a pure singlet), and its energy isn't corrected for that.", "The DFT code warned of Co(CO)2(NO)(NH3) in r²SCAN-D4 (changed spin), so that method's value is less sure.", "In ωB97M-V, Co(CO)(NO)(NH3) is a mixture of spins (⟨S²⟩ is 1.24, against 0.00 for a pure singlet), and its energy isn't corrected for that."]}, "run_times": ["search over shapes, conformers and spins, with the learned potential OrbMol-v2, 3 runs (2 to 11 atoms): 11 to 53 s each on 4 vCPUs (AMD EPYC, Intel Xeon).", "PBE0-D3(BJ) relaxations and vibrations, in the DFT code, 3 runs (2 to 11 atoms): 6 to 706 s each on 4 vCPUs (AMD EPYC).", "single points in four functionals, with PBE0's charges and bond orders, in the DFT code, 3 runs (2 to 11 atoms): 9 to 372 s each on 4 vCPUs (AMD EPYC).", "CCSD(T) in a triple-zeta basis, and MP2 in a quadruple-zeta one, in the DFT code, 3 runs (9 to 11 atoms): 160 to 709 s each on 16 vCPUs (AMD EPYC, Intel Xeon).", "CCSD(T) in a triple-zeta basis, and MP2 in a quadruple-zeta one, in the DFT code (2 atoms): 3 s on 4 vCPUs (AMD EPYC).", "PBE0-D3(BJ) single points of the two unrelaxed fragments, in the DFT code (9 atoms): 46 s on 4 vCPUs (AMD EPYC)."]}